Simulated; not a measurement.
{"formula": "Bi4V2O11", "space_group": "P-1", "property": "spin–orbit splittings at the band edges", "method": {"name": "r²SCAN with spin–orbit coupling", "program": "dft", "known_error": "In our tests on 11 semiconductors with no atom heavier than tellurium, r²SCAN's split-off energies were typically 5% under the measured ones (in Carrier and Wei, arXiv:cond-mat/0403409), while its gaps are usually too narrow, and its spin splittings have had only one test against measurement (Sakano et al., arXiv:1205.3005)."}, "notes": ["The bands, and so the gap, were made self-consistent with spin–orbit coupling, with no atom moved.", "The crystal has an inversion, which with time reversal keeps every level twofold, so no band's spins are split.", "Coordinates of k are in the reciprocal axes of the conventional cell."], "caution": "The crystal's structure or ground state is in some doubt; see the notes after the results.", "structure": {"cell": {"a": 5.675, "b": 5.665, "c": 8.167, "alpha": 72.41, "beta": 86.84, "gamma": 85.68}, "sites": [["Bi", "2i", 0.2508, 0.4685, 0.6642], ["Bi", "2i", 0.2617, 0.085, 0.346], ["V", "2i", 0.2283, 0.7528, 0.0264], ["O", "1a", 0, 0, 0], ["O", "2i", 0.0168, 0.7629, 0.4939], ["O", "2i", 0.1142, 0.4876, 0.1516], ["O", "2i", 0.3386, 0.7291, 0.8324], ["O", "2i", 0.4376, 0.8053, 0.1438], ["O", "2i", 0.4877, 0.2574, 0.4879]], "relaxed_in": "r²SCAN", "starting_structure": "a calculated one from the Alexandria database"}, "values": {"r²SCAN_gap_without_the_coupling_eV": 2.47, "r²SCAN_gap_with_the_coupling_eV": 2.39, "valence_top_at": "zone-boundary point k = (0.5, 0, 0)", "conduction_bottom_at": "zone-boundary point k = (0.5, 0, 0)", "valence_spin_splitting_meV": 0, "valence_spin_splitting_coefficient_α_eV_Å": 0, "conduction_spin_splitting_meV": 0, "conduction_spin_splitting_coefficient_α_eV_Å": 0}, "ground_state": {"method": "r²SCAN", "program": "dft", "energy_above_hull_meV_per_atom": 11, "magnetic_order": "none"}, "notes_on_the_results": {"notes": ["Without the coupling, neither edge is a threefold level that lies clear of the other bands, so no split-off energy is given.", "The remaining notes are on the crystal's structure and ground state.", "Such an estimate is often off by about 10 meV per atom. The estimate rests on a structure that a learned potential relaxed, and DFT didn't.", "Another structure of this formula, one from the Materials Project in space group P2_1/c, lies 5 meV per atom below the crystal.", "Without spin–orbit coupling, a wide gap in r²SCAN of an oxide of Bi is typically within about 10% of the measured edge of absorption."]}, "run_times": {"this_property": ["r²SCAN+SOC single point with band energies (17 atoms, 48 k-points, with a search for the band edges over many further k-points): 17 s on 16 vCPUs (AMD EPYC)."]}}